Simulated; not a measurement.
{"formula": "CuSbS2", "space_group": "Pnma", "property": "the band gap in LAK, TASK, mTASK or HLE17, semilocal stand-ins for a hybrid", "method": {"name": "a meta-GGA made for gaps, starting from the crystal as relaxed in r²SCAN+rVV10", "program": "VASP 6.6.1", "settings": {"functional": "HLE17"}, "run_in": "HLE17", "in_general": "Each meta-GGA is self-consistent on the ground state's structure and magnetic order, without spin–orbit coupling. Against measured gaps, our mean signed errors for s–p semiconductors and for insulators over 4.5 eV were: TASK +0.1 and −0.5 eV, mTASK +0.4 and +0.5, LAK −0.2 and −2.4, HLE17 −0.3 and −1.7, and r²SCAN −0.6 and −2.5. All were low for oxides with empty d shells, and TASK averaged −0.7 in oxides and fluorides. VASP gives the levels, and our own scripts find the band edges. Any check in GPAW calls Libxc through a wrapper of our own for LAK and HLE17, and makes some of its PAW files afresh.", "caveats": ["HLE17's authors scaled its exchange and correlation empirically, partly to match semiconductors' measured band gaps, and this crystal may have been among those used."]}, "values": {"band_gap_in_HLE17_in_eV": 1.19, "excess_of_the_least_direct_gap_over_the_band_gap_in_HLE17_in_eV": 0.07}, "structure": {"cell": {"a": 6.045, "b": 3.772, "c": 14.409}, "sites": [["Cu", "4c", 0.2458, 0.25, 0.1736], ["Sb", "4c", 0.2738, 0.25, 0.9364], ["S", "4c", 0.1216, 0.25, 0.3224], ["S", "4c", 0.378, 0.25, 0.5986]], "relaxed_in": "r²SCAN+rVV10", "starting_structure": "a measured one from the Crystallography Open Database"}, "notes_on_the_results": {"notes": ["Band gap in HLE17, by VASP, on the structure that r²SCAN+rVV10 gave: 1.19 eV, indirect, from a point near k = (0, 0, 0.33) to a point near k = (0.5, 0.46, 0.5). The least direct gap is 1.25 eV, at a point near k = (0.13, 0, 0). Here k is in the reciprocal axes of the conventional cell.", "Band gap in r²SCAN+rVV10 itself, by our DFT code in the ground state: 0.98 eV, indirect, from Γ to a point near k = (0.49, 0.47, 0.47)."]}, "run_times": {"this_calculation": ["VASP, HLE17 ground state and band-edge search (16 atoms, 30 k-points): 13 min on 16 vCPUs (Intel Xeon)."]}}